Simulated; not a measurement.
{"reaction": "Zr(vinyl)Cl3 → ZrCl3 + vinyl", "what": "Loss of vinyl from trichloro(vinyl)zirconium as a radical, in the gas", "ligands": {"vinyl": "vinyl"}, "about": "Each species is calculated as one uncharged molecule in vacuum, in its lowest form found, whatever its form in a real solid, liquid or vapour. Molecules are chosen to fill series, and some have never been made.", "series": ["Loss of vinyl from M(vinyl)Cl3 as a radical, in the gas", "Loss of X from ZrCl3X as a radical, in the gas", "Loss of vinyl from Zr(vinyl)Z3 as a radical, in the gas"], "method": {"program": "The DFT code, in Gaussian basis sets, with all electrons and scalar relativity (X2C).", "structures": "Shapes, conformers and spins were searched with the learned potential OrbMol-v2. The lowest few of each spin were then relaxed in PBE0-D3(BJ), which also gave the harmonic vibrations. That used x2c-TZVPPall on C and H, and the energies' basis on other atoms.", "energies": "Single points on those structures, each with a search for lower electronic states, in x2c-TZVPPall (quadruple zeta from K on) with added diffuse functions, and with no counterpoise correction. Open shells are unrestricted, and so is a singlet where that lowers it. Each species has the spin that is lowest in ωB97M-V, which is the main method. ωB97M(2) is a double hybrid. Its second-order term can fail badly for a partly filled d shell, above all in the first row.", "CCSD(T)": "On restricted Hartree–Fock orbitals, in x2c-TZVPPall, plus MP2's change on going to x2c-QZVPPall with added diffuse functions. Hf to Hg instead have cc-pwCVTZ-PP and cc-pwCVQZ-PP, with core potentials. The valence is correlated, with any shells just under it, and the rest is frozen. It isn't extrapolated to a complete basis.", "thermal_terms": "An ideal gas at 1 bar, of rigid rotors with PBE0-D3(BJ)'s unscaled harmonic vibrations. The entropy of modes under about 100 cm⁻¹ is damped by Grimme's formula. Only one conformer counts, so entropies and free energies of floppy molecules are rough. All the methods share these terms, and the spin–orbit shift.", "charges_and_bond_orders": "Intrinsic charges and spin populations come from the DFT code's own form of intrinsic atomic orbitals, and bond orders are Wiberg–Mayer indices in similar orbitals.", "spin_orbit_coupling": "Its shift is that of self-consistent two-component PBE0, in a triple-zeta basis with spin–orbit core potentials on heavy atoms. A light degenerate radical has its first-order lowering instead, and a free F, Cl or Br atom has its hydride's shift plus that lowering (an atom's from the DFT code's built-in PBE atom)."}, "check_against_measurements": "This reaction counts as unchecked, as the check had too few cases like it. On 30 measured transition metals' bond enthalpies (nearly all to F, Cl or methyl, and none of them to Zr or Hf), ωB97M-V is off by a mean of 18 kJ/mol (4.8%), and passes the marks that were set beforehand.", "check_of_the_search": "Of 139 random reactions that were searched again, with 2.5 times the effort and other random starts, 0 of 263 species and 2 of 32 saddles came out over 4 kJ/mol lower. The largest fall in a barrier was 41 kJ/mol (13%). The reaction enthalpies moved by a mean of 0.1 kJ/mol (0.04%). That leaves out 1 whose repeat hadn't ended.", "products_less_reactants": {"enthalpy_at_298_K_kJ_per_mol": {"ωB97M-V": 329.5, "PBE0-D3(BJ)": 321.6, "r²SCAN-D4": 313.5, "ωB97M(2)": 332.3, "CCSD(T)": 329.4}, "agreement": "The 5 values agree on its sign. They span 19 kJ/mol, or 6% of ωB97M-V's.", "its_parts_kJ_per_mol": {"ωB97M-V electronic energy": 339.2, "spin–orbit shift": -0.1, "PBE0-D3(BJ) zero-point energy": -11.6, "heating to 298 K": 2.0}, "PBE0-D3(BJ)_entropy_at_298_K_J_per_mol_K": 165, "ωB97M-V_Gibbs_energy_at_1_bar_kJ_per_mol": {"298 K": 280, "500 K": 247, "700 K": 214}, "D3(BJ)_dispersion's_part_of_PBE0's_value_kJ_per_mol": 12.2}, "the_broken_bond_in_PBE0-D3(BJ)": {"ligand": "vinyl", "distances_Å": {"Zr–C": 2.143}, "bond_order": 0.87, "relaxed_force_constant_N_per_m": 245, "ligand's_intrinsic_charge_e": -0.23, "ligand's_Bader_charge_e": -0.45, "electronic_energy_to_part_the_unrelaxed_fragments_kJ_per_mol": 372, "their_relaxation_afterwards_kJ_per_mol": {"the rest": -23, "the ligand": -17}}, "ceilings_on_the_rate": {"method": "A rough ceiling, as no path was searched: the equilibrium constant, times the rate at which the two products would rejoin if every collision of hard spheres 5 Å across did so, and at most kT/h. A barrier to rejoining, a change of spin or the need to line up makes the real rate lower, perhaps by powers of ten. It's the forward rate alone, in the high-pressure limit, so a small molecule at a reactor's pressure can be far slower, and a surface far faster. The rates aren't checked against measurements, and an error of 10 kJ/mol changes one 8-fold at 300 °C. The methods share their entropies, whose error can be tenfold too, and isn't in the spread.", "200 °C": {"log10_of_the_rate_per_s": {"ωB97M-V": -17.8, "PBE0-D3(BJ)": -16.9, "r²SCAN-D4": -16.0, "ωB97M(2)": -18.1, "CCSD(T)": -17.8}, "spread_across_methods_in_powers_of_ten": 2.1, "in_ωB97M-V": {"set_by": "the products' parting", "ΔH_kJ_per_mol": 328, "log10_of_the_prefactor_of_exp(−ΔH/RT)_per_s": 18.4}}, "300 °C": {"log10_of_the_rate_per_s": {"ωB97M-V": -11.5, "PBE0-D3(BJ)": -10.8, "r²SCAN-D4": -10.1, "ωB97M(2)": -11.8, "CCSD(T)": -11.5}, "spread_across_methods_in_powers_of_ten": 1.7, "in_ωB97M-V": {"set_by": "the products' parting", "ΔH_kJ_per_mol": 327, "log10_of_the_prefactor_of_exp(−ΔH/RT)_per_s": 18.3}}, "400 °C": {"log10_of_the_rate_per_s": {"ωB97M-V": -7.1, "PBE0-D3(BJ)": -6.5, "r²SCAN-D4": -5.9, "ωB97M(2)": -7.3, "CCSD(T)": -7.1}, "spread_across_methods_in_powers_of_ten": 1.5, "in_ωB97M-V": {"set_by": "the products' parting", "ΔH_kJ_per_mol": 326, "log10_of_the_prefactor_of_exp(−ΔH/RT)_per_s": 18.2}}}, "species": [{"species": "Zr(vinyl)Cl3", "name": "trichloro(vinyl)zirconium", "formula": "C2H3Cl3Zr", "spin": "singlet", "starts_relaxed": {"by the learned potential": 24, "by DFT, until clearly higher": 3}, "in_PBE0-D3(BJ)": {"bonds_to_the_centre": [{"ligand": "vinyl", "count": 1, "distances_Å": {"Zr–C": 2.143}, "bond_order": 0.87, "relaxed_force_constant_N_per_m": 245, "ligand's_intrinsic_charge_e": -0.23}, {"ligand": "Cl", "count": 2, "distances_Å": {"Zr–Cl": 2.342}, "bond_order": 0.99, "relaxed_force_constant_N_per_m": 218, "ligand's_intrinsic_charge_e": -0.36}, {"ligand": "Cl", "count": 1, "distances_Å": {"Zr–Cl": 2.326}, "bond_order": 1.06, "relaxed_force_constant_N_per_m": 238, "ligand's_intrinsic_charge_e": -0.32}], "angles_degrees": {"C–Zr–Cl": [106, 110], "Cl–Zr–Cl": [109, 112]}, "centre's_charge_e": {"intrinsic": 1.27, "Bader": 2.32}, "dipole_moment_D": 3.13, "highest_filled_level_eV": -8.53, "orbital_gap_eV": 6.23, "zero_point_energy_kJ_per_mol": 116.4, "entropy_at_298_K_J_per_mol_K": 410, "strongest_harmonic_infrared_bands_[cm⁻¹,km/mol]": [[374, 26], [410, 113], [421, 123], [580, 72], [970, 34]], "atoms_Å": "Zr 0.000 0.000 0.000; C 1.835 -1.755 0.570; C 0.529 -1.932 0.762; H 2.248 -0.823 0.142; H 2.625 -2.469 0.796; H 0.139 -2.851 1.182; Cl 0.623 0.190 -2.250; Cl -2.316 0.155 0.146; Cl 0.951 1.685 1.320"}}, {"species": "ZrCl3", "name": "zirconium trichloride", "formula": "Cl3Zr", "spin": "doublet", "⟨S²⟩_in_ωB97M-V": 0.751, "starts_relaxed": {"by the learned potential": 16, "by DFT, until clearly higher": 5}, "in_PBE0-D3(BJ)": {"bonds_to_the_centre": [{"ligand": "Cl", "count": 3, "distances_Å": {"Zr–Cl": 2.327}, "bond_order": 1.03, "relaxed_force_constant_N_per_m": 235, "ligand's_intrinsic_charge_e": -0.36}], "angles_degrees": {"Cl–Zr–Cl": [120]}, "centre's_charge_e": {"intrinsic": 1.07, "Bader": 1.92}, "centre's_intrinsic_spin_population": 1.05, "dipole_moment_D": 0.0, "highest_filled_level_eV": -6.25, "orbital_gap_eV": 3.61, "zero_point_energy_kJ_per_mol": 8.6, "entropy_at_298_K_J_per_mol_K": 342, "strongest_harmonic_infrared_bands_[cm⁻¹,km/mol]": [[423, 245]], "atoms_Å": "Zr 0.000 0.000 0.000; Cl 0.529 -2.262 0.126; Cl -2.108 0.664 -0.728; Cl 1.581 1.598 0.600"}}, {"species": "vinyl", "name": "vinyl radical", "formula": "C2H3", "smiles": "[CH]=C", "spin": "doublet", "⟨S²⟩_in_ωB97M-V": 0.762}], "run_times": ["search over shapes, conformers and spins, with the learned potential OrbMol-v2, 3 runs (4 to 9 atoms): 11 to 55 s each on 4 vCPUs (AMD EPYC).", "PBE0-D3(BJ) relaxations and vibrations, in the DFT code, 3 runs (4 to 9 atoms): 19 to 493 s each on 4 vCPUs (AMD EPYC).", "single points in four functionals, with PBE0's charges and bond orders, in the DFT code, 3 runs (4 to 9 atoms): 16 to 163 s each on 4 vCPUs (AMD EPYC).", "PBE0 single points without and with spin–orbit coupling, in the DFT code, 3 runs (4 to 9 atoms): 5 to 27 s each on 4 vCPUs (AMD EPYC).", "CCSD(T) in a triple-zeta basis, and MP2 in a quadruple-zeta one, in the DFT code (9 atoms): 78 s on 16 vCPUs (AMD EPYC).", "CCSD(T) in a triple-zeta basis, and MP2 in a quadruple-zeta one, in the DFT code (4 atoms): 82 s on 8 vCPUs (AMD EPYC).", "CCSD(T) in a triple-zeta basis, and MP2 in a quadruple-zeta one, in the DFT code (5 atoms): 8 s on 4 vCPUs (AMD EPYC).", "PBE0-D3(BJ) single points of the two unrelaxed fragments, in the DFT code (4 atoms): 12 s on 4 vCPUs (AMD EPYC)."]}